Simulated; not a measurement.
{"formula": "Na6Sr3P4S16", "space_group": "R3m", "property": "relaxed structure and formation energy", "method": {"name": "r²SCAN", "program": "dft", "known_error": "On compounds other than oxides and halides in our tests, it missed measured formation enthalpies by 0.06 eV per atom and volumes by 1.6% on average. Its competing phases and elements may have used any of our builds. Put on one zero, their energies agreed within 0.13 meV per atom in nine of ten, but about one magnetic run in fifty ended in another state."}, "notes": ["A learned potential took the relaxation's first steps, and DFT finished it. No distortion of lower symmetry was looked for, except any that an order of spins or orbitals brings, so the crystal may be unstable against one.", "The hull is built from a list of measured and predicted phases of these elements, in the same method. Most of those were relaxed by a learned potential and then loosely by DFT, which in a few left the potential's cell as it was.", "A label such as P1 counts that element's sites, in the structure's order.", "Our list of phases has no other structure of this formula, so none was compared.", "The gap in r²SCAN is typically 20 to 30% too narrow, by our tests."], "values": {"formation_energy_eV_per_atom": -1.223, "energy_above_hull_meV_per_atom": 3, "cohesive_energy_eV_per_atom": 3.73, "band_gap_eV": 2.76, "gap_is_direct": true, "least_direct_gap_eV": 2.76, "density_g_per_cm3": 2.57, "volume_Å3_per_atom": 23.16, "magnetic_order": "none", "dimensions_of_bonding": 3, "is_polar": true, "nearest_neighbours_Å": {"P–S": 2.05, "Na–S": 2.77, "Sr–S": 2.92}, "neighbours": {"Na": "6 S at 2.77 to 3.22 Å [1 more S at 3.73 Å]", "Sr": "8 S at 2.92 to 3.33 Å [SrS₈ triangular dodecahedron]", "P1 and P2": "4 S at 2.05 to 2.07 Å", "S1": "1 P at 2.07 Å and 3 Sr at 2.92 Å", "S2 and S4": "1 P at 2.05 to 2.06 Å, 2 Na at 3.05 to 3.09 Å and 2 Sr at 3.19 to 3.21 Å", "S3": "1 P at 2.06 Å, 4 Na (2 at 2.90 and 2 at 3.22 Å) and 1 Sr at 3.33 Å", "S5": "1 P at 2.05 Å, 2 Na at 2.77 and 2.84 Å and 1 Sr at 2.97 Å"}, "shortest_distances_of_other_pairs_Å": {"Na–P": 3.57, "Sr–P": 3.58, "Na–Na": 3.76, "Na–Sr": 3.86}, "lowest_mixture_of_other_formulas": [{"formula": "NaSrPS4", "space_group": "P2_12_12_1", "share_of_atoms": 0.724, "formation_energy_eV_per_atom": -1.292, "structure_is_by_analogy": true}, {"formula": "Na3PS4", "space_group": "P-42_1c", "share_of_atoms": 0.276, "formation_energy_eV_per_atom": -1.055, "structure_is_from": "the Materials Project"}], "energy_above_that_mixture_meV_per_atom": 3}, "structure": {"cell": {"a": 19.463, "c": 6.143}, "sites": [["Na", "18c", 0.0239, 0.2409, 0], ["Sr", "9b", 0.2476, 0.7524, 0.1174], ["P", "3a", 0, 0, 0.8575], ["P", "9b", 0.1597, 0.8403, 0.4441], ["S", "3a", 0, 0, 0.5204], ["S", "9b", 0.0999, 0.9001, 0.3747], ["S", "9b", 0.1711, 0.8289, 0.7738], ["S", "9b", 0.2748, 0.7252, 0.6159], ["S", "18c", 0.0971, 0.3669, 0.3049]], "relaxed_in": "r²SCAN", "before_relaxation": {"source": "a guess, made by putting other elements into another crystal's structure, and relaxing or resizing it with learned potentials", "space_group": "R3m", "cell": {"a": 19.46, "c": 6.156}, "sites": [["Na", "18c", 0.025, 0.2405, 0], ["Sr", "9b", 0.2477, 0.7523, 0.1183], ["P", "3a", 0, 0, 0.8646], ["P", "9b", 0.1597, 0.8403, 0.448], ["S", "3a", 0, 0, 0.5274], ["S", "9b", 0.0998, 0.9002, 0.3823], ["S", "9b", 0.1719, 0.8281, 0.7762], ["S", "9b", 0.2748, 0.7252, 0.6227], ["S", "18c", 0.0971, 0.3666, 0.3071]]}}, "notes_on_the_results": {"notes": ["Through its 6 S, Na shares a face with 1 Sr, edges with 2 Na, 2 Sr and 2 P, and corners with 6 Na (Na–S–Na 85 to 162°), 1 Sr and 2 P. Through its 8 S, Sr shares faces with 2 Na, edges with 4 Na, 2 Sr and 2 P, and corners with 2 Na, 2 Sr and 4 P. Through its 4 S, P1 shares edges with 3 Sr, and corners with 6 Na and 3 Sr. Through its 4 S, P2 shares edges with 4 Na and 1 Sr, and corners with 2 Na and 3 Sr.", "The formation energy is relative to bcc Na, fcc Sr (ferromagnetic in r²SCAN, unlike the real metal; the moments lower that metal by about 8 meV per Sr atom), black P (measured enthalpies usually start from red P or else from white P, which lies higher) and orthorhombic S₈.", "The relaxed crystal is itself among the listed phases, one built by analogy with a form of Na₆Pb₃P₄S₁₆.", "No moments survive from a start with parallel spins.", "The band gap is direct, at the zone-boundary point k = (0, 1, 0.5). Here k is in the reciprocal axes of the conventional cell."]}, "run_times": {"relaxation_and_ground_state": ["The learned potential PET-MAD, first guess at the structure, which DFT may not use (29 atoms): 7 s on 4 vCPUs (AMD EPYC).", "r²SCAN single point, 2 runs (29 atoms): 44 s (16 k-points, spin-polarised) and 48 s (56 k-points) on 4 vCPUs (Intel Xeon).", "r²SCAN relaxation (29 atoms, 16 k-points, 6 steps): 13 s on 16 vCPUs (Intel Xeon).", "r²SCAN single point with band energies, 3 runs (29 atoms, 16 k-points): from 9 s (bands at 19 k-points) to 17 s (bands at 28 k-points) on 16 vCPUs, summing to 38 s.", "Together these used 20 vCPU-minutes."]}}